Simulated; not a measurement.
{"series": "Ions by the loss of Me from GaMe₃₋ₙ(NH2)ₙ, in the gas", "what_changes": "the number of Me ligands that NH2 replaces, n", "about": "These values are gathered from the members' own records, and the series may have further members that aren't given here. A pair of members is compared in the methods that have both. The methods disagree on it if two put it in opposite orders, each by more than any stated margin, and it's otherwise too close to tell if one is within that margin. Signs are counted likewise. A percentage is null where the mean size is within the margin. Agreement between methods doesn't show that they're right.", "quantities": [{"quantity": "the threshold at 0 K of dissociative attachment, with the electron on what is lost, in eV", "methods_and_checks": ["A threshold is the least energy that an electron has to bring for the parts at rest, with no barrier or resonance calculated, and a negative one means that the step gives out energy. Single points in PySCF, in a triple-zeta basis with diffuse functions (quadruple zeta for CCSD(T)), on ωB97X-D3(BJ) structures, with a shared spin–orbit shift and, unless the value is vertical, zero-point energy. A member may never have been made. Each ion has the lowest form that any start reached. Other isomers weren't searched for, and may lie lower. Thresholds of attachment aren't checked against measurements."], "members": [{"member": "e⁻ + GaMe3 → GaMe2 + CH3⁻", "ωB97M-V": 3.18, "PBE0-D3(BJ)": 3.2, "r²SCAN-D4": 3.11, "B2GP-PLYP-D3(BJ)": 3.22, "CCSD(T)": 3.21}, {"member": "e⁻ + GaMe2(NH2) → GaMe(NH2) + CH3⁻", "ωB97M-V": 3.24, "PBE0-D3(BJ)": 3.25, "r²SCAN-D4": 3.15, "B2GP-PLYP-D3(BJ)": 3.28, "CCSD(T)": 3.26}, {"member": "e⁻ + GaMe(NH2)2 → Ga(NH2)2 + CH3⁻", "ωB97M-V": 3.32, "PBE0-D3(BJ)": 3.33, "r²SCAN-D4": 3.21, "B2GP-PLYP-D3(BJ)": 3.37, "CCSD(T)": 3.34}], "agreement": {"margin": 0.05, "all methods": {"on_each_member's_sign": {"agree": 3, "disagree": 0}, "on_each_pair's_order": {"agree": 2, "disagree": 0, "too_close_to_tell": 1}}, "PBE0-D3(BJ) against ωB97M-V": {"on_each_member's_sign": {"agree": 3, "disagree": 0}, "on_each_pair's_order": {"agree": 2, "disagree": 0, "too_close_to_tell": 1}, "mean_difference": 0.0133, "mean_absolute_difference_as_percent_of_the_mean_size": 0.4, "mean_absolute_difference_in_changes_between_members_as_percent_of_their_mean_size": 7.1}, "r²SCAN-D4 against ωB97M-V": {"on_each_member's_sign": {"agree": 3, "disagree": 0}, "on_each_pair's_order": {"agree": 2, "disagree": 0, "too_close_to_tell": 1}, "mean_difference": -0.09, "mean_absolute_difference_as_percent_of_the_mean_size": 2.8, "mean_absolute_difference_in_changes_between_members_as_percent_of_their_mean_size": 28.6}, "B2GP-PLYP-D3(BJ) against ωB97M-V": {"on_each_member's_sign": {"agree": 3, "disagree": 0}, "on_each_pair's_order": {"agree": 3, "disagree": 0}, "mean_difference": 0.0433, "mean_absolute_difference_as_percent_of_the_mean_size": 1.3, "mean_absolute_difference_in_changes_between_members_as_percent_of_their_mean_size": 7.1}, "CCSD(T) against ωB97M-V": {"on_each_member's_sign": {"agree": 3, "disagree": 0}, "on_each_pair's_order": {"agree": 2, "disagree": 0, "too_close_to_tell": 1}, "mean_difference": 0.0233, "mean_absolute_difference_as_percent_of_the_mean_size": 0.7, "mean_absolute_difference_in_changes_between_members_as_percent_of_their_mean_size": 7.1}}}, {"quantity": "the threshold at 0 K of dissociative ionisation, in eV", "methods_and_checks": ["A threshold is the least energy that an electron has to bring for the parts at rest, with no barrier or resonance calculated, and a negative one means that the step gives out energy. Single points in PySCF, in a triple-zeta basis with diffuse functions (quadruple zeta for CCSD(T)), on ωB97X-D3(BJ) structures, with a shared spin–orbit shift and, unless the value is vertical, zero-point energy. A member may never have been made. Each ion has the lowest form that any start reached. Other isomers weren't searched for, and may lie lower. The check that follows covers only the members that are marked as within it. On 16 measured thresholds of dissociative ionisation (of halomethanes, three hydrides and three carbonyls), ωB97M-V is off by a mean of 0.25 eV (2.1%), which passes the limit of 3% that was set beforehand, as do its trends."], "members": [{"member": "e⁻ + GaMe3 → GaMe2⁺ + CH3 + 2 e⁻", "ωB97M-V": 9.12, "PBE0-D3(BJ)": 9.04, "r²SCAN-D4": 8.98, "B2GP-PLYP-D3(BJ)": 9.05, "CCSD(T)": 9.22}, {"member": "e⁻ + GaMe2(NH2) → GaMe(NH2)⁺ + CH3 + 2 e⁻", "ωB97M-V": 9.52, "PBE0-D3(BJ)": 9.45, "r²SCAN-D4": 9.4, "B2GP-PLYP-D3(BJ)": 9.47, "CCSD(T)": 9.62}, {"member": "e⁻ + GaMe(NH2)2 → Ga(NH2)2⁺ + CH3 + 2 e⁻", "ωB97M-V": 9.95, "PBE0-D3(BJ)": 9.88, "r²SCAN-D4": 9.82, "B2GP-PLYP-D3(BJ)": 9.91, "CCSD(T)": 10.04}], "agreement": {"margin": 0.05, "all methods": {"on_each_member's_sign": {"agree": 3, "disagree": 0}, "on_each_pair's_order": {"agree": 3, "disagree": 0}}, "PBE0-D3(BJ) against ωB97M-V": {"on_each_member's_sign": {"agree": 3, "disagree": 0}, "on_each_pair's_order": {"agree": 3, "disagree": 0}, "mean_difference": -0.0733, "mean_absolute_difference_as_percent_of_the_mean_size": 0.8, "mean_absolute_difference_in_changes_between_members_as_percent_of_their_mean_size": 1.2}, "r²SCAN-D4 against ωB97M-V": {"on_each_member's_sign": {"agree": 3, "disagree": 0}, "on_each_pair's_order": {"agree": 3, "disagree": 0}, "mean_difference": -0.13, "mean_absolute_difference_as_percent_of_the_mean_size": 1.4, "mean_absolute_difference_in_changes_between_members_as_percent_of_their_mean_size": 2.4}, "B2GP-PLYP-D3(BJ) against ωB97M-V": {"on_each_member's_sign": {"agree": 3, "disagree": 0}, "on_each_pair's_order": {"agree": 3, "disagree": 0}, "mean_difference": -0.0533, "mean_absolute_difference_as_percent_of_the_mean_size": 0.6, "mean_absolute_difference_in_changes_between_members_as_percent_of_their_mean_size": 3.6}, "CCSD(T) against ωB97M-V": {"on_each_member's_sign": {"agree": 3, "disagree": 0}, "on_each_pair's_order": {"agree": 3, "disagree": 0}, "mean_difference": 0.0967, "mean_absolute_difference_as_percent_of_the_mean_size": 1.0, "mean_absolute_difference_in_changes_between_members_as_percent_of_their_mean_size": 1.2}}}, {"quantity": "the threshold at 0 K of dissociative attachment, with the electron on what remains, in eV", "methods_and_checks": ["A threshold is the least energy that an electron has to bring for the parts at rest, with no barrier or resonance calculated, and a negative one means that the step gives out energy. Single points in PySCF, in a triple-zeta basis with diffuse functions (quadruple zeta for CCSD(T)), on ωB97X-D3(BJ) structures, with a shared spin–orbit shift and, unless the value is vertical, zero-point energy. A member may never have been made. Each ion has the lowest form that any start reached. Other isomers weren't searched for, and may lie lower. Thresholds of attachment aren't checked against measurements."], "members": [{"member": "e⁻ + GaMe3 → GaMe2⁻ + CH3", "ωB97M-V": 2.25, "PBE0-D3(BJ)": 2.24, "r²SCAN-D4": 2.09, "B2GP-PLYP-D3(BJ)": 2.24, "CCSD(T)": 2.22}, {"member": "e⁻ + GaMe2(NH2) → GaMe(NH2)⁻ + CH3", "ωB97M-V": 2.12, "PBE0-D3(BJ)": 2.11, "r²SCAN-D4": 1.95, "B2GP-PLYP-D3(BJ)": 2.12, "CCSD(T)": 2.1}, {"member": "e⁻ + GaMe(NH2)2 → Ga(NH2)2⁻ + CH3", "ωB97M-V": 1.91, "PBE0-D3(BJ)": 1.91, "r²SCAN-D4": 1.73, "B2GP-PLYP-D3(BJ)": 1.91, "CCSD(T)": 1.9}], "agreement": {"margin": 0.05, "all methods": {"on_each_member's_sign": {"agree": 3, "disagree": 0}, "on_each_pair's_order": {"agree": 3, "disagree": 0}}, "PBE0-D3(BJ) against ωB97M-V": {"on_each_member's_sign": {"agree": 3, "disagree": 0}, "on_each_pair's_order": {"agree": 3, "disagree": 0}, "mean_difference": -0.00667, "mean_absolute_difference_as_percent_of_the_mean_size": 0.3, "mean_absolute_difference_in_changes_between_members_as_percent_of_their_mean_size": 2.9}, "r²SCAN-D4 against ωB97M-V": {"on_each_member's_sign": {"agree": 3, "disagree": 0}, "on_each_pair's_order": {"agree": 3, "disagree": 0}, "mean_difference": -0.17, "mean_absolute_difference_as_percent_of_the_mean_size": 8.1, "mean_absolute_difference_in_changes_between_members_as_percent_of_their_mean_size": 5.9}, "B2GP-PLYP-D3(BJ) against ωB97M-V": {"on_each_member's_sign": {"agree": 3, "disagree": 0}, "on_each_pair's_order": {"agree": 3, "disagree": 0}, "mean_difference": -0.00333, "mean_absolute_difference_as_percent_of_the_mean_size": 0.2, "mean_absolute_difference_in_changes_between_members_as_percent_of_their_mean_size": 2.9}, "CCSD(T) against ωB97M-V": {"on_each_member's_sign": {"agree": 3, "disagree": 0}, "on_each_pair's_order": {"agree": 3, "disagree": 0}, "mean_difference": -0.02, "mean_absolute_difference_as_percent_of_the_mean_size": 1.0, "mean_absolute_difference_in_changes_between_members_as_percent_of_their_mean_size": 5.9}}}]}